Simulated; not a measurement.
{"formula": "KBaYSi2O7", "space_group": "P2_1/c", "property": "point defect", "of": {"defect": "interstitial H"}, "method": {"name": "r²SCAN supercell at one k-point, searched from several starting structures in PBEsol, corrected for its size, and set against HSE06's band edges", "program": "VASP 6.6.1, with our DFT code for the band edges and the permittivity, and pydefect 0.10.1 for the correction", "known_error": "Hydrogen's levels were 0.07 eV from measured ones on average in eight semiconductors, though in wide gaps it came out deep where a shallow state is also seen; formation energies were 0.5 eV off for Schottky and Frenkel pairs, nearly all in halides, and a like calculation of neutral oxygen vacancies was 0.8 eV off."}, "notes": ["Charges from +1 to −1 were calculated, in a supercell of 96 atoms whose images lie 11.3 Å apart. There, at one mean-value k-point, away from Γ, VASP relaxed eleven defect structures with PBEsol, and then, with r²SCAN, the best at each charge that the defect held. A relaxation stops, often at its first step in the second functional, once it is predicted to gain under 4 meV more in the first or 8 meV in the second, and that gain is counted. One that runs out of steps may have up to 50 meV left. The size correction (after Kumagai and Oba) uses a static permittivity of 9.0 to 11.9 by axis.", "Only its likeliest places were calculated, so a lower one may have been missed. Only the nearest neighbours are listed, so longer bonds may be left out. HSE06 often makes so wide a gap too narrow, by a few tenths of an eV or, in the widest, by over 2 eV, so levels may lie further from one edge or both than is given, and one just inside the true gap may be missed. The edges' error also passes into the formation energies of charged states, and of those with a shallow or localised carrier.", "The remaining notes are on the crystal's structure and ground state.", "The gap in r²SCAN is typically 20 to 30% too narrow, by our tests."], "values": {"host_band_gap_eV": 6.49, "stable_charges": [1, -1], "transition_levels": [{"charges": "+1/-1", "above_valence_band_eV": 3.96, "below_conduction_band_eV": 2.52}], "formation_energy_with_fermi_level_at_valence_band_top_eV": {"+1": -1.67, "0": 3.05, "-1": 6.26}, "formation_energy_with_fermi_level_in_mid_gap_eV": 1.58, "growth_for_these_energies": {"favours_the_defect": "most", "chemical_potentials_from_elements_at_0_K_eV": {"H": -0.71}, "in_equilibrium_with": ["H₂ gas at 1000 K and 1 bar"]}}, "structure": {"cell": {"a": 9.78, "b": 5.729, "c": 14.237, "beta": 117.01}, "sites": [["K", "4e", 0.0041, 0.2347, 0.1351], ["Ba", "4e", 0.4648, 0.2309, 0.328], ["Y", "4e", 0.2612, 0.2406, 0.5218], ["Si", "4e", 0.171, 0.7447, 0.1464], ["Si", "4e", 0.3265, 0.7287, 0.3786], ["O", "4e", 0.0088, 0.2404, 0.4361], ["O", "4e", 0.1777, 0.7029, 0.7638], ["O", "4e", 0.2577, 0.0013, 0.6513], ["O", "4e", 0.2639, 0.5395, 0.6271], ["O", "4e", 0.2998, 0.0347, 0.9083], ["O", "4e", 0.3239, 0.5807, 0.9612], ["O", "4e", 0.4798, 0.7431, 0.3613]], "relaxed_in": "r²SCAN", "starting_structure": "a measured one from the Crystallography Open Database"}, "ground_state": {"method": "r²SCAN", "program": "our DFT code", "energy_above_hull_meV_per_atom": 0, "magnetic_order": "none"}, "notes_on_the_results": {"notes": ["Aligned by the mean electrostatic potential, HSE06's valence-band top lies 0.79 eV below r²SCAN's, and its conduction-band bottom 0.22 eV above r²SCAN's, whose gap is 5.47 eV with the supercell's settings. Unless it is said below, a deep level stays put while those edges move, so its depth changes by that edge's shift.", "The level (+1/−1) takes more than one electron at once (negative U), and there the charge 0 lies 0.75 eV higher.", "At a charge of +1, it has 1 O at 0.96 Å. At a charge of −1, it has 1 Y at 2.21 Å, 2 O at 2.50 to 2.62 Å, 1 K at 2.52 Å and 1 Ba at 2.72 Å, and one O atom has moved 0.7 Å away from it.", "H₂ is taken as no richer than at 1000 K and 1 bar, and all else is at 0 K. Steam and hydrogen's other gaseous compounds are counted only as solids at 0 K, so in a crystal that hydrogen reduces easily the true formation energy is higher. With the Fermi level less than 1.67 eV above the valence-band top, or less than 0.23 eV below the conduction-band bottom, its energy is below zero, so it would form until it had pushed the Fermi level back."]}, "run_times": {"this_property": ["Our DFT code, r²SCAN single point (48 atoms, 18 k-points): 10 s on 16 vCPUs (AMD EPYC).", "Our DFT code, HSE06 single point (48 atoms, 8 k-points): 2.5 min on 32 vCPUs (AMD EPYC).", "Our DFT code, r²SCAN single point with band energies (48 atoms, 30 k-points, bands at 4 k-points): 16 s on 16 vCPUs (AMD EPYC).", "Our DFT code, r²SCAN DFPT Γ-point phonons, permittivity and Born charges with their ground state (48 atoms, 18 k-points, further k-points of its own for the field's response): 2.6 min on 16 vCPUs (AMD EPYC).", "pydefect, finite-size charge corrections, 11 runs: 2 to 3 s each on 4 vCPUs, summing to 31 s.", "Its runs, timed or not, include those on the perfect crystal, and any on an element, but not those behind its hull of competing phases."]}}